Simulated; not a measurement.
{"formula": "Fe4PdPt3", "space_group": "Pmmm", "property": "band gap", "method": {"name": "HSE06, without phonons or spin–orbit coupling", "program": "dft", "known_error": "In our tests HSE06 closed several narrow gaps, of up to 0.3 eV, and an optical one of 0.75 eV. A zero can also be false where the real crystal has a lower symmetry."}, "notes": ["The remaining notes are on the crystal's structure and ground state.", "r²SCAN puts the magnetic metals Cr, Fe and Co too low in energy beside many of their compounds, so one that has been made can seem unstable, most of all where that element is among its competing phases.", "r²SCAN can give a metal moments that are too large, or that the real one lacks, and can choose the wrong order."], "structure": {"cell": {"a": 3.717, "b": 3.865, "c": 7.718}, "sites": [["Fe", "1a", 0, 0, 0], ["Fe", "1c", 0, 0, 0.5], ["Fe", "2r", 0, 0.5, 0.2508], ["Pd", "1f", 0.5, 0.5, 0], ["Pt", "1h", 0.5, 0.5, 0.5], ["Pt", "2s", 0.5, 0, 0.2482]], "relaxed_in": "r²SCAN", "starting_structure": "a calculated one from the Alexandria database"}, "values": {"band_gap_eV": 0.0}, "ground_state": {"method": "r²SCAN", "program": "dft", "energy_above_hull_meV_per_atom": 3, "band_gap_eV": 0.0, "band_gap_with_spin_orbit_eV": 0.0, "magnetic_order": "ferromagnetic"}, "notes_on_the_results": {"notes": ["Neither spin has a gap at the Fermi level in HSE06."]}, "run_times": {"this_property": ["HSE06 single point with band energies (8 atoms, 128 k-points, bands at 7 k-points, spin-polarised): 32 s on 16 vCPUs (AMD EPYC).", "HSE06 single point (8 atoms, 128 k-points, spin-polarised): 44 s on 16 vCPUs (AMD EPYC).", "Together these used 20 vCPU-minutes."]}}